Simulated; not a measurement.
{"formula": "CaF2", "space_group": "P4_2/mnm", "property": "elastic stiffness", "method": {"name": "r²SCAN, from the stresses under strains of about 1% with the atoms relaxed, at 0 K", "program": "dft", "known_error": "In our tests of r²SCAN on semiconductors and insulators without moments, the bulk modulus was typically 6% from the measured one (167 crystals), and the shear modulus 4%, mostly too high (57)."}, "notes": ["The constants are the independent ones, in Voigt's notation, with x along a and y in the plane of a and b.", "The first three moduli are a polycrystal's, as Hill's means of Reuss's and Voigt's bounds, and they give the sound speeds and the Debye temperature. The hydrostatic bulk modulus is a single crystal's, in the limit of zero pressure. The minimum conductivity is Cahill's estimate of what vibrations alone would carry in the same solid fully disordered, at high temperature, and isn't the crystal's.", "An elastically stable crystal can still have unstable vibrations.", "The remaining notes are on the crystal's structure and ground state.", "The gap of a halide in r²SCAN is typically 25 to 35% too narrow, by our tests."], "caution": "Some of these results are doubtful; see the notes after them.", "values": {"bulk_modulus_GPa": 71.1, "shear_modulus_GPa": 23.0, "young_modulus_GPa": 62.3, "poisson_ratio": 0.35, "elastically_stable": true, "elastic_constants_GPa": {"C11": 77.5, "C12": 68.8, "C13": 54.2, "C33": 143, "C44": 25.7, "C66": 67.7}, "density_g_per_cm3": 2.73, "hydrostatic_bulk_modulus_GPa": 69.8, "bulk_modulus_bounds_GPa": [69.8, 72.4], "shear_modulus_bounds_GPa": [14.2, 31.8], "universal_anisotropy_index": 6.3, "bulk_over_shear_modulus": 3.09, "young_moduli_along_x_y_z_GPa": [16.1, 16.1, 102], "linear_compressibilities_along_x_y_z_per_TPa": [5.9, 5.9, 2.53], "longitudinal_sound_speed_km_per_s": 6.11, "transverse_sound_speed_km_per_s": 2.9, "mean_sound_speed_km_per_s": 3.27, "debye_temperature_K": 387, "minimum_lattice_thermal_conductivity_W_per_m_K": 1.1}, "measured": ["Measured on CaF2 (Fm-3m): Debye temperature 470 K (calorimetric, Debye fit near T = 0.3 theta).", "Measured on CaF2 (Fm-3m): Debye temperature 474 K (from Debye-type fit to thermal expansion).", "Measured on CaF2 (Fm-3m): Debye temperature 514 K (single crystal, from elastic constants, low-temperature single-crystal elastic constants).", "Measured on CaF2 (Fm-3m): Poisson's ratio 0.283 (polycrystal, 298 K, Hill average computed from single-crystal elastic constants).", "Measured on CaF2 (fluorite, Fm-3m): Poisson's ratio 0.29.", "Measured on CaF2 (Fm-3m): Poisson's ratio 0.28 (polycrystal, hot forged).", "Measured on CaF2 (cubic, Fm-3m): Young's modulus 108 GPa (293 K, polycrystal average from single-crystal data).", "Measured on CaF2 (phase not stated): Young's modulus 112.6 GPa (polycrystal, 195 K, Hill average computed from single-crystal elastic constants).", "Measured on CaF2 (Fm-3m): Young's modulus 110 GPa.", "Measured on CaF2 (Fm-3m): bulk modulus 82.71 GPa (single crystal).", "Measured on CaF2 (fluorite, Fm-3m): bulk modulus 84.1 GPa (298 K, adiabatic, from single-crystal elastic constants, pulse ultrasonic).", "Measured on CaF2 (fluorite, Fm-3m): bulk modulus 81 GPa (isothermal, diamond anvil cell XRD).", "Measured on CaF2 (fluorite, Fm-3m): density 3.2 g/cm³.", "Measured on CaF2 (fluorite, Fm-3m): density 3.2 g/cm³ (specific gravity).", "Measured on CaF2 (fluorite, Fm-3m): density 3190 kg/m³, or 3.19 g/cm³ (298 K).", "Measured on CaF2 (fluorite, Fm-3m): longitudinal speed of sound 6.667 km/s (298 K, Hill average of single-crystal constants, pulse ultrasonic).", "Measured on CaF2 (Fm-3m): longitudinal speed of sound 6.679 km/s (295.5 K, Hill average of single-crystal constants).", "Measured on CaF2 (Fm-3m): longitudinal speed of sound 6800 m/s.", "Measured on CaF2 (Fm-3m): shear modulus 40.9 GPa (polycrystal).", "Measured on CaF2 (cubic, Fm-3m): shear modulus 42 GPa (polycrystal, 293 K).", "Measured on CaF2 (fluorite, Fm-3m): shear modulus 42.58 GPa (298 K, Hill average of single-crystal constants, pulse ultrasonic).", "Measured on CaF2 (Fm-3m): transverse speed of sound 3.68 km/s (273.1 K, Hill average of single-crystal constants).", "Measured on CaF2 (fluorite, Fm-3m): transverse speed of sound 3.62 km/s."], "structure": {"cell": {"a": 5.165, "c": 3.561}, "sites": [["Ca", "2a", 0, 0, 0], ["F", "4f", 0.3075, 0.3075, 0]], "relaxed_in": "r²SCAN", "starting_structure": "a calculated one from the Open Quantum Materials Database"}, "ground_state": {"method": "r²SCAN", "program": "dft", "energy_above_hull_meV_per_atom": 83, "magnetic_order": "none"}, "notes_on_the_results": {"notes": ["The crystal is so anisotropic that its polycrystal's shear modulus, and what follows from that, is only a rough guide.", "The remaining notes are on the crystal's structure and ground state.", "The crystal's relaxation began in space group Pnnm with 6 atoms in the primitive cell, and ended within 0.03 Å of the higher symmetry of space group P4_2/mnm.", "The crystal lies 83 meV per atom above another structure of this formula, a measured one (COD 2300449) in space group Fm-3m."]}, "run_times": {"this_property": ["r²SCAN relaxation in a fixed cell for the elastic constants, 7 runs (6 atoms, 200 k-points): from 7 s (1 step) to 24 s (5 steps) on 4 vCPUs (AMD EPYC), summing to 1.7 min."]}}